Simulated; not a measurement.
{"formula": "Cu2MgSiS4", "space_group": "I-42m", "property": "point defect", "of": {"defect": "Mg vacancy"}, "method": {"name": "HSE06 supercell at one k-point, with the atoms held where r²SCAN left them after a search in PBEsol, and corrected for its size", "program": "VASP 6.6.1, with our DFT code for the band gap and the permittivities, and pydefect 0.10.1 for the correction"}, "notes": ["Each charge's spin was chosen at a k-point that splits degenerate levels, and in PBEsol unless another came close there, so a higher one may be the true one.", "The remaining notes are on the crystal's structure and ground state.", "r²SCAN puts Cu's and Ag's filled d levels too high, so such a compound's gap is typically 0.6 to 1.1 eV too narrow, and can close."], "caution": "Some of these results are doubtful; see the notes after them.", "values": {"host_band_gap_eV": 2.98, "stable_charges": [0, -1, -2], "transition_levels": [{"charges": "0/-1", "above_valence_band_eV": null, "below_conduction_band_eV": null}, {"charges": "-1/-2", "above_valence_band_eV": null, "below_conduction_band_eV": null}]}, "structure": {"cell": {"a": 5.391, "c": 10.228}, "sites": [["Cu", "4d", 0, 0.5, 0.25], ["Mg", "2a", 0, 0, 0], ["Si", "2b", 0, 0, 0.5], ["S", "8i", 0.2249, 0.2249, 0.3742]], "relaxed_in": "r²SCAN", "starting_structure": "a calculated one from the Open Quantum Materials Database"}, "ground_state": {"method": "r²SCAN", "program": "our DFT code", "energy_above_hull_meV_per_atom": 3, "magnetic_order": "none"}, "notes_on_the_results": {"notes": ["Charges from +2 to −2 were calculated, in a supercell of 48 atoms whose images lie 9.9 Å apart. There, at one mean-value k-point, away from Γ, VASP relaxed 21 defect structures with PBEsol, and then, with r²SCAN, the best at each charge that the defect held. A relaxation stops, often at its first step in the second functional, once it is predicted to gain under 4 meV more in the first or 8 meV in the second, and that gain is counted. One that runs out of steps may have up to 50 meV left. The size correction (after Kumagai and Oba) uses a static permittivity of 8.2.", "VASP then ran HSE06 on three of the defect's structures and on the perfect cell, with the atoms held. Those are the states that were stable in r²SCAN or might become so, and the hybrid hasn't tested any other charge. The valence-band top is the perfect cell's highest level, moved by r²SCAN's step from its k-point to the true top, and the gap of 3.0 eV is HSE06's by our DFT code.", "A carrier is widely spread in the hybrid. In so small a cell its exchange with itself and the size correction then make its level too deep, so that isn't settled. In our tests such acceptors came out 0.15 to 0.35 eV deeper than measured.", "As the Fermi level rises through the gap, the defect's charge goes from 0 to −1, then −2. (0/−1) isn't settled, and came out 0.39 eV above the valence-band top and 2.59 eV below the conduction-band bottom. (−1/−2) isn't settled, and came out 0.83 eV above the valence-band top and 2.14 eV below the conduction-band bottom. No positive state was found to be stable in the gap.", "Counting from the valence-band top, the study from r²SCAN's energies, in the same gap, has (0/−1) at 0.09 eV; (−1/−2) at 0.60 eV.", "At a charge of −2, its 4 nearest S (at first 2.46 Å away) move about 0.1 Å inwards. At a charge of −1, with one unpaired electron and 53% of the atoms' spin on five Cu and two S, its 4 nearest S (at first 2.46 Å away) move about 0.1 Å inwards. At a charge of 0, with two unpaired electrons, its 4 nearest S (at first 2.46 Å away) move about 0.15 Å inwards.", "At a charge of 0 and −1 a carrier has a wide orbital, which in so small a cell gains up to 0.15 eV too much by exchange with itself, so it may be bound that much less.", "At a charge of 0 at least one starting structure didn't settle, or rearranged the whole cell, and is left out. At a charge of 0 or above, the vacancy's holes can bond the anions around it in many ways. So further starting structures brought those anions together, or moved one towards the empty site. The most promising new structures, if any, were also relaxed in r²SCAN, and count where it finds them clearly lower. A still lower one isn't ruled out.", "In r²SCAN another spin lay about as low at a charge of 0. The hybrid wasn't run with that spin, so such a charge may be more stable than it seems here.", "HSE06 often makes so wide a gap too narrow, by a few tenths of an eV or, in the widest, by over 2 eV, so levels may lie further from one edge or both than is given, and one just inside the true gap may be missed."], "on_the_method": {"known_error": "This sort of defect wasn't checked systematically, but donors' levels deeper than 0.1 eV were 0.3 eV from measured ones on average, and anion vacancies' 0.5 eV."}}, "run_times": {"this_property": ["Our DFT code, r²SCAN single point (8 atoms, 75 k-points): 7 s on 4 vCPUs (Intel Xeon).", "Our DFT code, HSE06 single point with band energies (8 atoms, 75 k-points, bands at 4 k-points): 22 s on 16 vCPUs (Intel Xeon).", "Our DFT code, r²SCAN single point with band energies (8 atoms, 147 k-points, bands at 4 k-points): 7 s on 4 vCPUs (Intel Xeon).", "Our DFT code, r²SCAN DFPT Γ-point phonons, permittivity and Born charges with their ground state (8 atoms, 5×5×5 k-mesh, further k-points of its own for the field's response): 21 s on 16 vCPUs (AMD EPYC).", "pydefect, finite-size charge corrections, 19 runs: 2 to 3 s each on 4 vCPUs (AMD EPYC), summing to 48 s.", "Its runs, timed or not, include those on the perfect crystal, and the semilocal search for the defect's structures."]}}